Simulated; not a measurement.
{"formula": "Sr2ScRh4As3", "space_group": "P-4m2", "property": "Bader charges", "method": {"name": "r²SCAN, with Bader's analysis of the density", "program": "our DFT code", "known_error": "In our tests on over 100 crystals, our DFT code's and VASP's mean charges of an element differed by 0.01 e in the median, and by about 0.3 e at most, in perchlorates, where our DFT code's match a calculation with all the electrons."}, "notes": ["Sites are numbered by element in the order of the structure's list, and are given only where an element's atoms differ by 0.05 e or more.", "A Bader charge is not an oxidation state: in a salt it's usually smaller, and in an alloy it also counts how the atoms share the space.", "Our own script averages the atoms' charges, and gives any maximum of the density on a bond between two like atoms of a non-metal or metalloid to those atoms.", "Electrons between the atoms, as in an electride, count as an atom's unless the density has a maximum there."], "structure": {"cell": {"a": 4.164, "c": 10.932}, "sites": [["Sr", "2g", 0, 0.5, 0.2597], ["Sc", "1a", 0, 0, 0], ["Rh", "1c", 0.5, 0.5, 0.5], ["Rh", "1d", 0, 0, 0.5], ["Rh", "2g", 0, 0.5, 0.8547], ["As", "1b", 0.5, 0.5, 0], ["As", "2g", 0, 0.5, 0.6286]], "relaxed_in": "r²SCAN", "starting_structure": "a calculated one from the Alexandria database"}, "values": {"mean_charges_e": {"Sr": 1.36, "Sc": 1.49, "Rh": -0.67, "As": -0.51}, "charges_of_unlike_sites_e": {"Rh1": -0.31, "Rh2": -0.34, "Rh3": -1.01, "As1": -0.8, "As2": -0.37}, "mean_basin_volumes_Å3": {"Sr": 17.3, "Sc": 11.3, "Rh": 20.8, "As": 20.2}}, "ground_state": {"method": "r²SCAN", "program": "our DFT code", "energy_above_hull_meV_per_atom": 57, "magnetic_order": "none"}, "run_times": {"this_property": ["Our DFT code, r²SCAN single point with Bader charges (10 atoms, 432 k-points): 39 s on 4 vCPUs (AMD EPYC)."]}}